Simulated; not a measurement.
{"formula": "Ca2C2I", "space_group": "P-1", "property": "plasma frequency and Fermi velocity", "method": {"name": "r²SCAN", "program": "The DFT code and BoltzTraP2 26.3.1", "known_error": "In our tests on 28 metals, its plasma frequencies missed the measured ones by 13% in the median and were mostly too high, most of all in the magnets Fe and FeSn, at 1.7 and 2.6 times the measured."}, "notes": ["BoltzTraP2 interpolated the bands from 1322 irreducible k-points. The sums over the Fermi surface are at 300 K, without spin–orbit coupling. The plasma frequency is Drude's, unscreened. All electrons are taken to have one mean free path λ, which isn't calculated. Correlations that make electrons heavier are left out."], "values": {"plasma_frequency_eV": 1.87, "rms_fermi_velocity_1e5_m_per_s": 3.54, "resistivity_times_mean_free_path_1e-16_ohm_m2": 52.3, "lowest_plasma_frequency_eV": 0.81, "highest_plasma_frequency_eV": 2.4, "resistivity_times_mean_free_path_along_best_axis_1e-16_ohm_m2": 29.7, "resistivity_times_mean_free_path_along_worst_axis_1e-16_ohm_m2": 264}, "structure": {"cell": {"a": 4.227, "b": 7.338, "c": 7.648, "alpha": 78.25, "beta": 77.11, "gamma": 87.54}, "sites": [["Ca", "2i", 0.0073, 0.3452, 0.3361], ["Ca", "2i", 0.3361, 0.1163, 0.6988], ["C", "2i", 0.1322, 0.9791, 0.4465], ["C", "2i", 0.4069, 0.4343, 0.4978], ["I", "2i", 0.2634, 0.7385, 0.0109]], "relaxed_in": "r²SCAN", "starting_structure": "a calculated one from the Open Quantum Materials Database"}, "ground_state": {"method": "r²SCAN", "program": "dft", "energy_above_hull_meV_per_atom": 37, "magnetic_order": "none"}, "notes_on_the_results": {"notes": ["The plasma frequency is 2.40 eV at 11° from b, 2.02 at 12° from the normal to the bc plane and 0.81 at 7° from the normal to the ab plane, with a root mean square of 1.87. On their own k-mesh, these sums have 0.24 states per eV and atom at the Fermi level.", "The resistivity times λ is 29.7 × 10⁻¹⁶ Ω m² at 6° from b, 50.3 at 9° from the normal to the bc plane and 264 at 6° from the normal to the ab plane, with a harmonic mean of 52.3."]}, "run_times": {"this_property": ["r²SCAN single point with band energies, 5 runs (10 atoms, 216 k-points): from 11 s (bands at 176 k-points) to 49 s (bands at 1,322 k-points) on 16 vCPUs, summing to 2.1 min.", "BoltzTraP2, band interpolation and Boltzmann transport, 3 runs (10 atoms, 2 bands): from 2 s (176 irreducible k-points) to 6 s (1,322 irreducible k-points) on 4 vCPUs (AMD EPYC), summing to 11 s.", "Together these used 34 vCPU-minutes."]}}